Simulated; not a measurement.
{"material": "amorphous HfO₂", "defect": "Si in place of O", "method": "These results are calculated by density functional theory, in the hybrid HSE06 unless a key names another functional. The film is modelled by 6 periodic cells, with no surface, which were chosen from 12 for a low energy and a wide gap. First the learned potential PET-MAD-S 1.6 quenched them from the melt at about 70 K/ps, with springs to keep hot anions from pairing. r²SCAN then aged each by keeping whichever of over 100 local disturbances lowered it, and r²SCAN+rVV10 relaxed it to zero stress. Plain r²SCAN then relaxed its atoms once more. Each site is a random O atom of a cell. The film only relaxes about the defect, and isn't melted or annealed with it, so an impurity that was there during growth may be bonded otherwise. Our plane-wave PAW DFT code relaxed each charge at fixed volume and spin, first in r²SCAN (500 eV) from distorted starts and from the neighbouring charges' structures, and then in HSE06 (450 eV) from the best of those, at Γ. Spin–orbit coupling and zero-point motion are left out. Charged cells have Kumagai and Oba's correction, and vertical levels that of Gake et al., both in our own code, with the film's dielectric constants from perturbation theory in r²SCAN, at Γ in one to three of its cells.", "known_error": "In our tests, mostly on vacancies, H and main-group guests in oxides and nitrides, a site's thermodynamic level in HSE06 moved by 0.05 eV in VASP at the same structures (root mean square), by 0.2 in a cell four times as large, and by 0.2 with 60% more starts, which moved a mean of six sites by 0.1. Most hardly moved, and a few by 1 eV or more. Those starts moved HSE06's vertical levels by 0.4 eV, and formation energies in both HSE06 and r²SCAN by 0.2, apart from two sites in Si₃N₄. Where we compared them, HSE06's gaps of such cells lay from about 1.5 eV under measured ones (SiO₂ and AlN) to about 1 over (Nb₂O₅), so whether a level near an edge is in a real film's gap isn't settled.", "check_against_measurements": "In HSE06, eleven vertical levels in amorphous oxides were 0.9 eV from measured absorption, photoemission and detrapping energies (root mean square), which misses our bar of 0.6, though an absorption also has the attraction that these leave out. The error in a change was 1.2 eV, against 2.1 for predicting none. HSE06's thermodynamic levels in two silicate glasses failed against redox potentials in melts: under 80% of pairs were in order, and changes were worse than predicting none. A melt compensates each charge and these cells don't, and the errors follow the defect's charge, by about 1 eV for each unit.", "definitions": "A level is the Fermi level at which two relaxed charges are equal in energy, whatever barrier lies between them. A vertical level keeps the atoms of its first charge, and has no attraction between electron and hole. Each method's edges are its own highest filled and lowest empty levels of the same cell with nothing added. They can be tail states, and they and the film's own traps can lie on the miscoordinated atoms that a fast quench leaves. U is the level at which a charge gains an electron less that at which it loses one. It is given only at sites where every carrier is on or beside the defect, so its mean needn't be the difference of the mean levels. A carrier counts as spread if under about half of it lies in a sphere of 15 atoms' volume. So small a cell can't hold a shallow, hydrogen-like state. A state with no unpaired electron is spin-restricted. Each method has its own state of each charge, which is the lowest that it found, except that one with a spread carrier has to be 0.7 eV lower to count, and one with a carrier trapped elsewhere 0.5 eV. Charges that weren't tried can be lower, as the film itself can trap further carriers. A bond is any contact within 0.45 Å of the covalent radii's sum that no third atom bridges at over 80°. Formation energies have the Fermi level at the method's own valence edge, and exchange atoms with Si and O₂ molecules. They leave out what the glass itself gained, where undoing the defect shows a gain. An atom's spin or share is that in its Voronoi cell.", "charges_tried": ["+2", "+1", "0", "−1", "−2"], "site": "2 of 6", "caution": "Some of these results are doubtful; see the notes after them.", "place_angstrom": [6.48, 1.84, 4.32], "bonds_of_the_O_that_was_there_in_r2scan": "Hf at 1.98, Hf at 2.10, Hf at 2.16 Å", "the_host_cells_atoms_by_number_of_bonds_in_r2scan": {"Hf": {"6": 9, "7": 20, "8": 6, "9": 1}, "O": {"2": 1, "3": 37, "4": 32, "5": 2}}, "structure_before_relaxing_made_from_the_r2scan_host": {"lattice_angstrom": [[10.716, 0.198, -0.135], [0.195, 10.856, 0.181], [-0.131, 0.181, 10.721]], "positions_angstrom": {"Hf1": [1.67, 3.96, 5.41], "Hf2": [6.84, 9.04, 3.73], "Hf3": [1.4, 0.49, 5.13], "Hf4": [10.37, 1.7, 2.47], "Hf5": [6.75, 5.89, 2.44], "Hf6": [5.94, 1.47, 8.75], "Hf7": [9.3, 11.17, 10.78], "Hf8": [10.06, 5.91, 7.61], "Hf9": [9.34, 3.9, 4.69], "Hf10": [2.89, 4.46, 9.14], "Hf11": [5.9, 4.32, 7.35], "Hf12": [5.94, 4.17, 10.67], "Hf13": [2.96, 1.64, 7.52], "Hf14": [10.06, 9.2, 4.92], "Hf15": [5.26, 6.97, 9.06], "Hf16": [3.14, 9.58, 9.57], "Hf17": [7.66, 6.71, 5.67], "Hf18": [6.6, 9.41, 0.5], "Hf19": [2.44, 4.19, 1.81], "Hf20": [4.82, 9.37, 6.46], "Hf21": [9.97, 4.2, 0.06], "Hf22": [1.61, 8.99, 2.24], "Hf23": [10.19, 6.52, 2.88], "Hf24": [7.77, 9.19, 8.01], "Hf25": [6.88, 1.93, 2.2], "Hf26": [0.23, 10.12, 8.13], "Hf27": [4.4, 6.13, 4.87], "Hf28": [4.11, 7.13, 1.28], "Hf29": [2.0, 7.46, 6.84], "Hf30": [1.72, 1.21, 0.14], "Hf31": [8.98, 7.84, 10.76], "Hf32": [9.47, 2.66, 7.6], "Hf33": [4.57, 2.64, 4.63], "Hf34": [1.31, 6.86, 10.36], "Hf35": [4.22, 10.75, 2.73], "Hf36": [7.54, 0.67, 5.51], "O37": [5.91, 6.32, 6.53], "O38": [1.08, 9.46, 6.24], "O39": [8.3, 10.36, 4.19], "O40": [10.89, 7.74, 1.1], "O41": [1.42, 5.94, 8.25], "O42": [3.9, 3.96, 0.49], "O43": [8.36, 4.91, 6.44], "O44": [4.77, 8.72, 10.52], "O45": [1.63, 2.27, 1.87], "O46": [2.92, 12.92, 5.52], "O47": [9.86, 4.17, 8.78], "O48": [5.77, 6.01, 0.48], "O49": [3.08, 4.05, 3.8], "O50": [10.38, 2.18, 0.23], "O51": [2.34, 2.45, 9.4], "O52": [8.77, 2.79, 3.06], "O53": [10.02, 6.48, 9.68], "O54": [5.26, 10.09, 4.49], "O55": [4.22, 5.5, 7.98], "O56": [8.57, 6.46, 1.55], "O57": [3.57, 8.38, 7.98], "O58": [6.67, 10.97, 7.29], "O59": [7.33, 10.84, 9.79], "O60": [0.13, 5.08, 4.43], "O61": [7.0, 8.8, 5.87], "O62": [0.42, 2.4, 4.34], "O63": [8.83, 2.14, 5.75], "O64": [1.35, 4.74, 10.56], "O65": [10.68, 10.97, 4.02], "O66": [6.36, 8.0, 1.96], "O67": [7.37, 2.75, 7.96], "O68": [8.59, 9.35, 1.06], "O69": [3.64, 8.67, 2.54], "O70": [2.53, 3.62, 7.25], "O71": [4.54, 1.8, 2.78], "O72": [8.55, 0.98, 1.52], "O73": [10.65, 4.05, 6.44], "O74": [2.51, 5.83, 5.66], "O75": [3.22, 0.0, 0.67], "O76": [6.55, 5.36, 8.98], "O77": [4.63, 5.95, 2.85], "O78": [8.79, 7.82, 4.11], "O79": [1.26, 8.44, 8.75], "O80": [4.18, 0.38, 8.78], "O81": [0.54, 10.55, 1.32], "O82": [3.32, 10.74, 6.54], "O83": [2.19, -0.24, 3.37], "O84": [8.21, 5.38, 3.88], "O85": [5.37, 4.34, 5.25], "O86": [2.31, 6.24, 1.68], "O87": [6.34, 3.89, 2.11], "O88": [6.27, 7.04, 4.18], "O89": [4.9, 2.24, 6.76], "O90": [5.87, 8.63, 8.04], "O91": [10.81, 4.87, 1.8], "O92": [6.27, 1.91, 0.17], "O93": [0.72, 1.14, 7.0], "O94": [8.09, 4.01, 0.23], "O95": [6.27, 10.57, 2.16], "O96": [10.72, 7.36, 6.23], "O97": [2.37, 8.43, 0.4], "O98": [3.75, 7.97, 5.53], "O99": [9.25, 10.14, 6.7], "O100": [8.51, 7.34, 7.49], "O101": [0.61, 8.02, 3.7], "O102": [9.55, 9.42, 9.36], "O103": [4.92, 3.32, 8.99], "O104": [7.22, 8.08, 9.89], "O105": [3.35, 6.57, 10.04], "O106": [1.63, 10.9, 9.43], "O107": [9.58, 1.03, 8.72], "Si108": [6.48, 1.84, 4.32]}}, "gap_in_hse06_ev": 5.43, "gap_in_r2scan_ev": 4.33, "levels": [{"charges": "+2/+1", "above_valence_edge_in_hse06_ev": 3.9, "below_conduction_edge_in_hse06_ev": 1.53, "above_valence_edge_in_r2scan_ev": 3.11}, {"charges": "+1/0", "above_valence_edge_in_hse06_ev": 3.36, "below_conduction_edge_in_hse06_ev": 2.07, "above_valence_edge_in_r2scan_ev": 2.61}, {"charges": "0/−1", "above_valence_edge_in_hse06_ev": 4.24, "below_conduction_edge_in_hse06_ev": 1.19, "above_valence_edge_in_r2scan_ev": 3.4}, {"charges": "−1/−2", "above_valence_edge_in_hse06_ev": 3.44, "below_conduction_edge_in_hse06_ev": 1.99, "above_valence_edge_in_r2scan_ev": 2.7}, {"charges": "+2/0", "above_valence_edge_in_hse06_ev": 3.63, "below_conduction_edge_in_hse06_ev": 1.8, "above_valence_edge_in_r2scan_ev": 2.86}, {"charges": "0/−2", "above_valence_edge_in_hse06_ev": 3.84, "below_conduction_edge_in_hse06_ev": 1.59, "above_valence_edge_in_r2scan_ev": 3.05}], "vertical_levels": [{"from_charge": "+1", "to_charge": "+2", "above_valence_edge_in_hse06_ev": 1.98, "below_conduction_edge_in_hse06_ev": 3.45}, {"from_charge": "+1", "to_charge": "0", "above_valence_edge_in_hse06_ev": 4.31, "below_conduction_edge_in_hse06_ev": 1.12}, {"from_charge": "0", "to_charge": "+1", "above_valence_edge_in_hse06_ev": 2.14, "below_conduction_edge_in_hse06_ev": 3.29}, {"from_charge": "0", "to_charge": "−1", "above_valence_edge_in_hse06_ev": 5.33, "below_conduction_edge_in_hse06_ev": 0.11}, {"from_charge": "−1", "to_charge": "0", "above_valence_edge_in_hse06_ev": 2.57, "below_conduction_edge_in_hse06_ev": 2.86}, {"from_charge": "−1", "to_charge": "−2", "above_valence_edge_in_hse06_ev": 4.51, "below_conduction_edge_in_hse06_ev": 0.92}, {"from_charge": "−2", "to_charge": "−1", "above_valence_edge_in_hse06_ev": 2.5, "below_conduction_edge_in_hse06_ev": 2.93}], "u_by_charge_in_hse06_ev": {"+1": -0.54, "0": 0.89, "−1": -0.8}, "states_in_hse06": [{"charge": "+2", "unpaired_electrons": 0, "carriers": "on or beside the defect", "lowest_of_the_charges_tried_at_fermi_levels": "below 3.63 eV", "correction_included_in_hse06_ev": 0.42, "bonds_of_the_added_Si": "O at 1.70, O at 1.73, Hf at 2.73, Hf at 2.74 Å", "new_bonds_between_anions": ["O85–Si108 at 1.73 Å", "O87–Si108 at 1.70 Å"], "other_minima": [{"uncorrected_energy_over_this_in_hse06_ev": 0.34, "unpaired_electrons": 0}], "unpaired_electrons_tried_in_either_method": [0, 2], "starts": {"HSE06": 3, "r²SCAN": 18}, "largest_force_ev_per_angstrom": 0.013, "relaxed_positions_of_atoms_that_moved_over_0.15_angstrom": {"Hf2": [7.04, 9.25, 3.66], "Hf5": [6.83, 6.12, 2.42], "Hf13": [2.65, 1.58, 7.66], "Hf14": [10.02, 9.11, 5.08], "Hf19": [2.3, 4.18, 1.72], "Hf20": [4.74, 9.57, 6.52], "Hf21": [9.82, 4.23, 0.1], "Hf24": [7.85, 9.24, 7.87], "Hf25": [6.83, 1.7, 2.29], "Hf27": [4.47, 6.38, 4.87], "Hf33": [4.22, 2.63, 4.48], "Hf35": [4.17, 10.56, 2.77], "Hf36": [7.05, 1.42, 5.68], "O37": [6.01, 6.14, 6.34], "O39": [7.51, 11.26, 4.14], "O43": [8.5, 5.01, 6.43], "O46": [2.77, 12.93, 5.62], "O47": [9.69, 4.15, 8.81], "O49": [2.9, 3.97, 3.7], "O54": [5.25, 9.92, 4.54], "O56": [8.62, 6.38, 1.4], "O58": [6.56, 10.85, 7.16], "O61": [7.85, 8.86, 5.65], "O65": [10.5, 10.88, 4.06], "O67": [7.36, 2.57, 7.79], "O71": [4.65, 1.61, 2.87], "O77": [4.69, 6.08, 2.9], "O78": [8.9, 8.23, 3.58], "O84": [8.44, 5.72, 3.85], "O85": [5.23, 4.36, 4.93], "O87": [6.38, 3.97, 2.55], "O88": [6.37, 7.28, 4.21], "O89": [5.22, 2.29, 6.38], "O90": [6.02, 8.39, 7.6], "O94": [7.94, 3.94, 0.4], "O99": [9.38, 10.24, 6.82], "O106": [1.78, 11.01, 9.29], "O107": [9.73, 1.07, 8.85], "Si108": [6.65, 3.69, 4.2]}}, {"charge": "+1", "unpaired_electrons": 1, "carriers": "on or beside the defect", "correction_included_in_hse06_ev": 0.12, "bonds_of_the_added_Si": "O at 1.75, Hf at 2.69, Hf at 2.96, Hf at 3.08 Å", "new_bonds_between_anions": ["O87–Si108 at 1.75 Å"], "atoms_with_most_spin": [{"atom": "Si108", "spin": 0.48}, {"atom": "Hf33", "spin": 0.12, "from_the_added_atom_angstrom": 2.7, "bonds": "O at 1.97, O at 2.02, O at 2.02, O at 2.04, O at 2.17, Si at 2.69 Å"}], "unpaired_electrons_tried_in_either_method": [1, 3], "starts": {"HSE06": 2, "r²SCAN": 25}, "largest_force_ev_per_angstrom": 0.023, "relaxed_positions_of_atoms_that_moved_over_0.15_angstrom": {"Hf1": [1.85, 4.2, 5.38], "Hf2": [7.12, 9.23, 3.68], "Hf5": [6.83, 6.1, 2.51], "Hf6": [5.99, 1.5, 8.91], "Hf9": [9.51, 3.96, 4.59], "Hf10": [2.8, 4.53, 9.27], "Hf11": [5.05, 4.33, 7.26], "Hf13": [2.7, 1.59, 7.67], "Hf14": [10.1, 9.06, 5.06], "Hf15": [5.21, 7.14, 8.97], "Hf16": [3.14, 9.62, 9.72], "Hf19": [2.15, 4.17, 1.72], "Hf20": [4.79, 9.61, 6.49], "Hf21": [9.84, 4.17, -0.01], "Hf24": [7.89, 9.14, 7.76], "Hf25": [6.88, 1.69, 2.27], "Hf27": [4.48, 6.39, 4.9], "Hf29": [2.15, 7.48, 6.93], "Hf30": [1.55, 1.15, 0.12], "Hf31": [8.89, 7.76, 10.6], "Hf32": [9.69, 2.53, 7.51], "Hf33": [4.25, 2.66, 4.44], "Hf35": [4.22, 10.56, 2.76], "Hf36": [7.13, 1.42, 5.78], "O37": [6.03, 5.7, 6.18], "O39": [7.5, 11.29, 4.2], "O43": [8.73, 4.97, 6.28], "O45": [1.53, 2.18, 1.79], "O46": [2.81, 13.0, 5.69], "O49": [2.81, 3.78, 3.54], "O50": [10.2, 2.17, 0.29], "O51": [2.06, 2.56, 9.43], "O52": [8.79, 2.87, 2.93], "O54": [5.26, 9.93, 4.5], "O55": [3.93, 5.99, 7.71], "O56": [8.56, 6.39, 1.4], "O57": [3.76, 8.6, 8.11], "O58": [6.57, 10.71, 7.1], "O60": [0.33, 5.05, 4.28], "O61": [8.02, 8.73, 5.62], "O63": [8.92, 2.27, 5.67], "O65": [10.58, 10.83, 4.04], "O67": [7.55, 2.19, 7.81], "O68": [8.56, 9.25, 0.91], "O70": [2.94, 3.65, 7.39], "O71": [4.72, 1.61, 2.84], "O72": [8.54, 0.78, 1.6], "O73": [10.93, 4.0, 6.42], "O74": [2.41, 6.12, 5.47], "O76": [6.04, 5.32, 8.9], "O78": [8.98, 8.4, 3.43], "O84": [8.6, 5.86, 3.88], "O85": [4.13, 4.44, 5.4], "O87": [6.47, 3.85, 2.19], "O88": [6.37, 7.32, 4.3], "O89": [5.33, 2.32, 6.3], "O90": [6.09, 8.15, 7.34], "O94": [7.95, 4.13, -0.02], "O98": [3.75, 8.1, 5.66], "O99": [9.39, 10.28, 6.79], "O100": [8.54, 7.18, 7.58], "O101": [0.74, 7.93, 3.73], "O104": [7.11, 8.14, 9.68], "O106": [1.83, 11.01, 9.21], "O107": [9.87, 1.02, 8.86], "Si108": [6.62, 3.83, 3.93]}}, {"charge": "0", "unpaired_electrons": 0, "carriers": "on or beside the defect", "lowest_of_the_charges_tried_at_fermi_levels": "above 3.63 eV and below 3.84 eV", "bonds_of_the_added_Si": "O at 1.82, Hf at 2.74, Hf at 2.86, Hf at 2.98 Å", "new_bonds_between_anions": ["O85–Si108 at 1.82 Å"], "other_minima": [{"uncorrected_energy_over_this_in_hse06_ev": 0.07, "unpaired_electrons": 0}], "unpaired_electrons_tried_in_either_method": [0, 2], "starts": {"HSE06": 2, "r²SCAN": 31}, "largest_force_ev_per_angstrom": 0.043, "relaxed_positions_of_atoms_that_moved_over_0.15_angstrom": {"Hf1": [1.72, 4.13, 5.44], "Hf2": [7.05, 9.25, 3.67], "Hf3": [1.24, 0.49, 5.12], "Hf13": [2.76, 1.62, 7.62], "Hf14": [10.02, 9.11, 5.1], "Hf19": [2.29, 4.18, 1.71], "Hf20": [4.77, 9.63, 6.56], "Hf25": [6.81, 1.86, 2.31], "Hf27": [4.55, 6.39, 4.93], "Hf32": [9.64, 2.59, 7.55], "Hf33": [4.18, 2.6, 4.49], "Hf35": [4.19, 10.56, 2.8], "Hf36": [6.99, 1.53, 5.75], "O37": [6.06, 6.14, 6.4], "O39": [7.43, 11.4, 4.19], "O43": [8.65, 5.07, 6.39], "O46": [2.71, 12.96, 5.63], "O49": [2.89, 3.94, 3.68], "O54": [5.25, 9.94, 4.57], "O56": [8.6, 6.29, 1.41], "O58": [6.6, 10.84, 7.19], "O61": [7.88, 8.87, 5.65], "O65": [10.49, 10.88, 4.06], "O67": [7.31, 2.54, 7.8], "O71": [4.68, 1.62, 2.88], "O78": [8.92, 8.27, 3.57], "O82": [3.17, 10.82, 6.55], "O84": [8.54, 5.76, 3.85], "O85": [4.82, 4.34, 5.38], "O87": [6.39, 3.89, 1.95], "O88": [6.36, 7.34, 4.26], "O89": [5.0, 2.06, 6.43], "O90": [6.02, 8.41, 7.64], "O94": [8.06, 3.88, 0.03], "O98": [3.75, 8.09, 5.65], "O99": [9.4, 10.23, 6.85], "O106": [1.77, 11.0, 9.32], "O107": [9.69, 1.06, 8.85], "Si108": [6.43, 3.97, 4.61]}}, {"charge": "−1", "unpaired_electrons": 1, "carriers": "on or beside the defect", "correction_included_in_hse06_ev": 0.04, "bonds_of_the_added_Si": "Hf at 2.61, Hf at 2.70, Hf at 2.77, Hf at 2.80, Hf at 3.12 Å", "atoms_with_most_spin": [{"atom": "Si108", "spin": 0.35}, {"atom": "Hf11", "spin": 0.13, "from_the_added_atom_angstrom": 3.1, "bonds": "O at 2.04, O at 2.09, O at 2.11, O at 2.13, O at 2.13, O at 2.29, O at 2.52, Si at 3.12 Å"}], "unpaired_electrons_tried_in_either_method": [1], "starts": {"HSE06": 1, "r²SCAN": 26}, "largest_force_ev_per_angstrom": 0.033, "relaxed_positions_of_atoms_that_moved_over_0.15_angstrom": {"Hf1": [1.78, 4.17, 5.47], "Hf2": [7.06, 9.22, 3.67], "Hf11": [5.6, 4.24, 7.27], "Hf13": [2.72, 1.61, 7.67], "Hf14": [10.02, 9.11, 5.08], "Hf19": [2.28, 4.22, 1.72], "Hf20": [4.78, 9.6, 6.54], "Hf24": [7.85, 9.22, 7.87], "Hf25": [6.89, 1.8, 2.31], "Hf27": [4.45, 6.28, 4.92], "Hf32": [9.63, 2.6, 7.51], "Hf33": [4.27, 2.76, 4.54], "Hf35": [4.22, 10.61, 2.83], "Hf36": [7.04, 1.55, 5.7], "O37": [5.98, 6.01, 6.32], "O39": [7.48, 11.35, 4.18], "O43": [8.62, 5.02, 6.38], "O46": [2.79, 12.98, 5.67], "O49": [2.88, 3.95, 3.63], "O51": [2.35, 2.48, 9.56], "O52": [8.88, 2.91, 2.87], "O54": [5.26, 9.94, 4.56], "O57": [3.66, 8.48, 8.06], "O58": [6.59, 10.82, 7.14], "O60": [0.26, 5.04, 4.33], "O61": [7.9, 8.8, 5.64], "O65": [10.53, 10.86, 4.07], "O67": [7.37, 2.52, 7.75], "O70": [2.43, 3.6, 7.43], "O71": [4.71, 1.65, 2.93], "O74": [2.4, 6.09, 5.54], "O76": [6.39, 5.29, 8.92], "O78": [8.94, 8.38, 3.49], "O84": [8.56, 5.85, 3.89], "O85": [4.14, 4.41, 5.73], "O88": [6.35, 7.3, 4.26], "O89": [5.08, 2.14, 6.52], "O90": [6.03, 8.32, 7.58], "O94": [8.06, 4.0, 0.03], "O98": [3.79, 8.04, 5.67], "O99": [9.39, 10.21, 6.82], "O101": [0.72, 7.94, 3.77], "O106": [1.78, 11.02, 9.31], "Si108": [6.63, 3.85, 4.35]}}, {"charge": "−2", "unpaired_electrons": 0, "lowest_of_the_charges_tried_at_fermi_levels": "above 3.84 eV", "correction_included_in_hse06_ev": 0.24, "bonds_of_the_added_Si": "Hf at 2.55, Hf at 2.56, Hf at 2.74, Hf at 2.90, Hf at 2.90, Hf at 2.91 Å", "unpaired_electrons_tried_in_either_method": [0], "starts": {"HSE06": 1, "r²SCAN": 12}, "largest_force_ev_per_angstrom": 0.029, "relaxed_positions_of_atoms_that_moved_over_0.15_angstrom": {"Hf1": [1.79, 4.17, 5.45], "Hf2": [7.05, 9.21, 3.66], "Hf11": [5.61, 4.22, 7.23], "Hf13": [2.84, 1.64, 7.62], "Hf14": [10.01, 9.11, 5.09], "Hf19": [2.29, 4.22, 1.72], "Hf20": [4.79, 9.6, 6.54], "Hf25": [6.92, 1.87, 2.41], "Hf27": [4.45, 6.29, 4.91], "Hf32": [9.67, 2.59, 7.51], "Hf33": [4.31, 2.77, 4.57], "Hf35": [4.22, 10.63, 2.83], "Hf36": [7.05, 1.57, 5.72], "O37": [5.95, 6.05, 6.34], "O39": [7.5, 11.34, 4.19], "O43": [8.64, 5.04, 6.39], "O46": [2.79, 12.98, 5.65], "O49": [2.9, 3.94, 3.62], "O52": [8.91, 2.93, 2.85], "O54": [5.26, 9.94, 4.56], "O55": [4.14, 5.64, 7.98], "O58": [6.58, 10.81, 7.13], "O60": [0.25, 5.04, 4.32], "O61": [7.88, 8.79, 5.64], "O65": [10.53, 10.85, 4.08], "O67": [7.36, 2.5, 7.76], "O70": [2.41, 3.61, 7.41], "O71": [4.72, 1.67, 2.94], "O73": [10.77, 4.0, 6.35], "O74": [2.39, 6.11, 5.52], "O76": [6.4, 5.29, 8.88], "O78": [8.94, 8.37, 3.5], "O84": [8.54, 5.83, 3.89], "O85": [4.1, 4.42, 5.73], "O87": [6.46, 3.89, 1.93], "O88": [6.34, 7.28, 4.25], "O89": [4.93, 2.07, 6.64], "O90": [6.03, 8.34, 7.6], "O94": [8.08, 4.0, -0.04], "O98": [3.8, 8.05, 5.66], "O99": [9.39, 10.19, 6.84], "O103": [4.82, 3.24, 8.91], "O106": [1.76, 10.99, 9.34], "Si108": [6.65, 3.81, 4.56]}}], "notes_on_the_results": {"caution": ["This cell began to crystallise in the search, at one charge or more, by the strength of its Bragg reflections. So its levels and bonds needn't be an amorphous film's, and its searched states are given no formation energy."]}}